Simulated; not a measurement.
{"formula": "BaCaSn", "space_group": "Pnma", "property": "surface energy and band edges", "of": {"face": "(1 0 0)", "termination": "Ba, with Ca at 1.10 Å beneath it as cut"}, "method": {"name": "r²SCAN on a slab, with HSE06 for the band edges that are marked so", "program": "dft", "known_error": "In our tests on ten faces, ionisation energies were on average 0.4 eV off in HSE06 and 0.8 in r²SCAN, and up to 1.1 and 1.7 too low (MgO), and seven faces' affinities 0.3 and 0.4 eV off on average, and up to 0.9 and 1.2; the surface energy is untested."}, "notes": ["The slab is bare and stoichiometric. A learned potential (PET-OMat) chose its cut and starting positions, from which r²SCAN relaxed it, with its middle held. A reconstruction may have been missed.", "The values leave out spin–orbit coupling."], "structure": {"cell": {"a": 8.898, "b": 5.318, "c": 9.674}, "sites": [["Ba", "4c", 0.0207, 0.25, 0.1818], ["Ca", "4c", 0.1441, 0.25, 0.5728], ["Sn", "4c", 0.2768, 0.25, 0.8929]], "relaxed_in": "r²SCAN", "starting_structure": "a calculated one from the Materials Project", "slab": {"atoms": 36, "thickness_A": 26.7, "surface_cell": {"a": 5.32, "b": 9.67, "gamma": 90.0}}}, "values": {"surface_energy_J_per_m2": 0.57, "ionisation_energy_eV": 2.1, "electron_affinity_eV": 1.59, "ionisation_energy_hse06_eV": 2.21, "electron_affinity_hse06_eV": 1.58, "gap_at_face_eV": 0.51, "tensile_surface_stress_averaged_over_directions_N_per_m": 0.7, "outer_atoms_move_out_from_slab_middle_A": {"Ba": -0.26}}, "ground_state": {"method": "r²SCAN", "program": "dft", "energy_above_hull_meV_per_atom": 0, "magnetic_order": "none"}, "notes_on_the_results": {"notes": ["The cut breaks 7.8 Ba–Sn (3.82 Å) and 3.9 Ca–Sn (3.29 Å) bonds per nm², besides 11.7 Ba–Ca (3.85 to 4.16 Å), 3.9 Ba–Ba (4.42 Å) and 3.9 Ca–Ca (3.95 Å) contacts, for the two new faces together.", "The remaining notes are on the crystal's structure and ground state.", "At its size, the gap in r²SCAN is typically 20 to 40% too narrow, by our tests, and can be under half the real one."]}, "run_times": {"this_property": ["The learned potential PET-OMat, first guess at the structure, which DFT may not use (12 atoms): 9 s on 4 vCPUs (Intel Xeon).", "The learned potential PET-OMat, screening and relaxations of candidate slabs, 3 runs (at most 128 atoms): from 27 s (1 face) to 2.7 min (13 faces) on 16 vCPUs, summing to 4.1 min.", "r²SCAN relaxation in a fixed cell (24 atoms, 10 k-points, cell with vacuum, 5 steps): 2.0 min on 4 vCPUs (Intel Xeon Platinum 8488C).", "r²SCAN single point, 4 runs: from 22 s (12 atoms, 108 k-points) to 1.9 min (24 atoms, 18 k-points, cell with vacuum) on 4 vCPUs, summing to 3.6 min.", "r²SCAN relaxation in a fixed cell, 5 runs (cell with vacuum): from 18 s (24 atoms, 15 k-points, 4 steps) to 50 s (36 atoms, 15 k-points, 4 steps) on 16 vCPUs (AMD EPYC), summing to 2.8 min.", "r²SCAN single point, 5 runs (cell with vacuum): from 10 s (24 atoms, 18 k-points) to 45 s (36 atoms, 24 k-points) on 16 vCPUs (AMD EPYC), summing to 2.3 min.", "r²SCAN single point, 3 runs (24 atoms, 8 k-points, cell with vacuum): 34 to 41 s each on 4 vCPUs (AMD EPYC), summing to 1.9 min.", "r²SCAN single point with band energies, 3 runs (36 atoms, cell with vacuum): from 55 s (18 k-points, bands at 18 k-points) to 96 s (24 k-points, bands at 22 k-points) on 16 vCPUs (AMD EPYC), summing to 3.6 min.", "r²SCAN single point with band energies, 2 runs (12 atoms, bands at 1 k-point): 14 s (45 k-points) and 15 s (54 k-points) on 4 vCPUs (AMD EPYC).", "HSE06 single point with band energies (12 atoms, 45 k-points, bands at 5 k-points): 35 s on 32 vCPUs (AMD EPYC).", "HSE06 single point, 3 runs (24 atoms, 8 k-points, cell with vacuum): 75 to 99 s each on 16 vCPUs (AMD EPYC), summing to 4.3 min.", "Together these used 5.4 vCPU-hours.", "These runs were for 3 cuts of its faces together."]}}